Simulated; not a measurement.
{"defect": "Al in place of Hf", "place": "5.5 Å from the electrode's outer plane at interface 1, in the amorphous HfO₂", "stack": "amorphous HfO₂ between Ru(0001) electrodes", "series": ["Al in place of the oxide's cation, in a stack of amorphous HfO₂ between Ru(0001) electrodes, by its depth"], "model": "The clean cell has 204 atoms and an area of 95 Å², with sides of 9.8 and 9.8 Å. It repeats the electrode and the oxide with no vacuum, so it's a shorted capacitor with two interfaces, whose outer planes of metal are 19.0 Å apart. The electrode is 5 atomic planes of hcp Ru(0001). It has r²SCAN's lattice. The oxide has its exact formula, with no further oxygen for the electrode. So thin a glass lies partly in layers along the electrodes. The learned potential PET-MAD melted the oxide and cooled it over 19 ps to its bulk's density, with springs that kept the electrode whole and the layers from mixing. r²SCAN took the lowest of 2 such stacks, tried 14 local disturbances on it (none of the last round lowered it by over 0.06 eV), and relaxed its atoms and period. It is one model, and a real interface has many structures. A barrier comes from a straight line through the oxide's inner potentials, extended towards the metal, though in a glass they can bend. ", "method": "Plane-wave PAW DFT, with waves that fade out about a cutoff of 510 eV and end at 561, a shifted 2×2×1 k-mesh and 0.2 eV of Gaussian smearing, extrapolated to none. The meta-GGA r²SCAN and the screened hybrid HSE06 each relaxed all the atoms, and the meta-GGA LAK is a single point on r²SCAN's structures. Each functional's last run had a search for lower electronic states, and a free spin unless a note says otherwise. A hybrid gives the oxide the widest gap of these, and is the least suited to the metal. The learned potential PET-MAD relaxed 13 starts at this site. r²SCAN relaxed 3 of the resulting forms, and then the lowest with its ions moved as for a higher and a lower charge. HSE06 began from r²SCAN's lowest, from any near rival of another charge, and with those moves if a level lay near the Fermi level. Before r²SCAN's lowest form was chosen, another learned potential relaxed 64 distortions of the best so far, and r²SCAN relaxed 2 of the new forms that it gave. The lattice is the clean stack's. Every formation energy includes r²SCAN's step to a 4×4×1 mesh, which is −0.04 eV. The oxide's band edges are its bulk's in the same functional, lined up by the potential at its inner atoms. A glass's lie in the tails of its bands. The cell is neutral, so any charge on the defect comes from the electrodes, whose Fermi level sets it. Every value is for this cell's 10.5 × 10¹³ defects per cm², with no correction to a lone defect. Inside the oxide that density favours smaller charges, lowers a positive defect's levels and raises a negative one's. No value has vibrations or temperature.", "known_errors": "Against 10 measured barriers for electrons, in stacks with stoichiometric interfaces, HSE06 was 1.34 eV off on average (42% of their size), mostly too low. That failed our check, as it did no better between like cases than predicting no change. Against 8 measured barriers for electrons, in stacks with oxidised interfaces, HSE06 was 0.80 eV off on average (25% of their size), mostly too low. That failed our check, as it did no better between like cases than predicting no change. A defect's shift of the barrier had the measured sign in 9 of 9 cases in HSE06, as a median over sites, though 7 of those medians were under 0.1 eV. No formation energy or size of a shift was checked. Where this model's barriers differ from a real gate's, a defect inside the oxide can take another charge there, and its energy differs by about its charge times that. In r²SCAN, doubling the cell's area (at one k-point) lowered the formation energies of charged defects inside the oxide by 0.07 to 0.21 eV in HfO₂ (four cases, averaging 3.5% of their mean size) and by 0.4 to 0.5 eV in SiO₂ (three, 23%). It moved two in amorphous Al₂O₃ by −0.1 and +0.7 eV, the second of which had rebuilt the small cell's glass, and two at an interface by up to 0.06 eV. A harder search, from other random starts, agreed within 0.02 eV in 22 of 23 sampled cases, and lowered one O vacancy in a glass by 1.4 eV (23%). Both used only PET-MAD. Further starts from another learned potential lowered 5 of 50 cases by over 0.1 eV, by a median of 0.4 eV (19%) and up to 4.8, and the method says whether this case had those. No search annealed, so a lower form can still be missed, above all in a glass.", "notes": ["In HSE06 and r²SCAN the bonding also changed over 5 Å from the defect (Ru64–O114 and Hf80–O117), which is particular to this model, and the bands' shifts include that dipole.", "With a free spin HSE06 makes a false magnet of this electrode (0.26 μB on its average atom), so its values here have no spin.", "In LAK the spins of far atoms differ from the clean stack's, which adds noise to that energy."], "conventions": "A formation energy exchanges atoms with fcc Al and hcp Hf. A solid element has its r²SCAN structure and no spin, and a hybrid's energy for a metal is a doubtful zero. Edges and peaks count from the Fermi level, and the near atoms' places from the defect, with z rising through the oxide from interface 1 to 2. The barrier runs from the Fermi level to the oxide's conduction edge, and HSE06's is for its own relaxed stack. The bands' shift fades towards a far electrode because the two are shorted. A peak is one in the density of Kohn–Sham states on the oxide's atoms near the defect, between −5 and +2.8 eV, and isn't a charge transition level. An orbital of both spins that lay wholly on those atoms would count as two states. The defect's charge state counts from the clean site, and is inferred from the count of electrons, the spin and the electrode's gain of Bader electrons, where those agree. Other charge states are given if they were found within 0.7 eV in r²SCAN, or 0.35 in HSE06. The electrode's gain is a tenth to four fifths of the charge, since the oxide's polarisation offsets part of it, and its outer layer can take part.", "the_site_in_the_clean_stack_in_r²SCAN": [{"atom": "Hf146", "bonds_angstrom": ["O 2.07", "O 2.09", "O 2.12", "O 2.12", "O 2.18", "O 2.21", "O 2.23", "O 2.58"], "bader_charge": 2.7}], "inferred_charge_state": {"HSE06": "−1", "LAK": "−1", "r²SCAN": "−1"}, "electron_barrier_of_the_clean_interface_eV": {"HSE06": 2.27, "LAK": 1.93, "r²SCAN": 1.87}, "agreement_of_the_functionals": {"formation_energy": "the same sign in all, with a spread of 0.20 eV, or 11% of its mean size"}, "relaxed_structure": {"HSE06": {"bonds_angstrom": {"Al205": {"O76": 1.87, "O141": 1.92, "O143": 1.92, "O97": 1.97, "O89": 1.98, "O104": 2.13}}, "new_bonds_between_host_atoms_angstrom": {"Ru64–O114": 2.23, "O113–Hf160": 2.17, "Hf138–O143": 2.48}, "broken_bonds_angstrom": {"Hf80–O117": 2.87, "Hf98–O143": 3.38, "O143–Hf182": 3.6}, "largest_move_of_a_host_atom_angstrom": {"within 5 Å": 1.23, "beyond": 0.44}, "near_atoms_angstrom": {"Al205": [0.0, 0.0, 0.0], "O76": [0.13, 0.43, 1.82], "O141": [-0.3, 0.24, -1.88], "O143": [1.61, -1.02, 0.24], "O97": [-1.89, 0.15, 0.53], "O89": [-0.72, -1.8, -0.44], "O104": [1.48, 1.43, -0.56], "O152": [-1.35, 2.3, -0.67], "Hf157": [-0.62, -1.57, -2.67], "Hf138": [1.32, -1.0, 2.71], "Hf98": [1.81, 0.97, -2.48], "Hf193": [-1.51, 1.47, 2.49], "Hf202": [-2.61, -2.0, 0.42], "Hf94": [1.03, -3.18, -0.05], "O113": [0.68, -2.81, 1.92], "Hf124": [2.6, 2.39, 0.86], "Hf108": [-1.44, 2.1, -2.62]}}, "r²SCAN": {"bonds_angstrom": {"Al205": {"O76": 1.87, "O141": 1.9, "O143": 1.93, "O97": 1.97, "O89": 2.0, "O104": 2.1}}, "new_bonds_between_host_atoms_angstrom": {"Ru64–O114": 2.31, "O113–Hf160": 2.18, "Hf138–O143": 2.47}, "broken_bonds_angstrom": {"Hf98–O143": 3.33}, "largest_move_of_a_host_atom_angstrom": {"within 5 Å": 1.23, "beyond": 0.37}}}, "other_minima_without_the_electronic_search": {"HSE06": [{"eV_higher": 0.42, "bonded_to": "five O"}], "r²SCAN": [{"eV_higher": 0.04, "bonded_to": "five O"}, {"eV_higher": 0.42, "bonded_to": "five O"}, {"eV_higher": 0.59, "bonded_to": "five O"}]}, "electrons": {"HSE06": {"oxide_edges_nearest_the_defect_in_the_clean_stack_eV": {"valence": -3.2, "conduction": 2.35}, "those_edges_as_the_layer_of_defects_shifts_them_eV": {"valence": -2.91, "conduction": 2.64}, "peaks_that_it_adds_in_that_gap": "none found", "bader_electrons_gained_by_the_electrode": -0.4, "bader_charges": {"Al205": 2.59, "O76": -1.48, "O141": -1.48, "O143": -1.5, "O97": -1.45, "O89": -1.46, "O104": -1.41}, "their_changes_from_the_clean_stack": {"O76": -0.09, "O141": -0.09, "O143": -0.09, "O97": -0.07, "O89": -0.09, "O104": -0.04}, "shift_of_the_oxide's_bands_eV_by_distance_from_that_interface": {"4 Å": 0.2, "8 Å": 0.33, "11 Å": 0.34, "13 Å": 0.2, "15 Å": 0.11}}, "LAK": {"oxide_edges_nearest_the_defect_in_the_clean_stack_eV": {"valence": -2.58, "conduction": 2.0}, "those_edges_as_the_layer_of_defects_shifts_them_eV": {"valence": -2.29, "conduction": 2.29}, "peaks_that_it_adds_in_that_gap": "none found", "bader_electrons_gained_by_the_electrode": -0.42, "bader_charges": {"Al205": 2.6, "O76": -1.48, "O141": -1.48, "O143": -1.51, "O97": -1.45, "O89": -1.46, "O104": -1.41}, "their_changes_from_the_clean_stack": {"O76": -0.09, "O141": -0.09, "O143": -0.09, "O97": -0.06, "O89": -0.08, "O104": -0.04}, "spin_on_the_near_atoms_muB": 0.06, "shift_of_the_oxide's_bands_eV_by_distance_from_that_interface": {"4 Å": 0.19, "8 Å": 0.3, "11 Å": 0.31, "13 Å": 0.2, "15 Å": 0.12}}, "r²SCAN": {"oxide_edges_nearest_the_defect_in_the_clean_stack_eV": {"valence": -2.51, "conduction": 1.94}, "those_edges_as_the_layer_of_defects_shifts_them_eV": {"valence": -2.22, "conduction": 2.23}, "peaks_that_it_adds_in_that_gap": "none found", "bader_electrons_gained_by_the_electrode": -0.38, "bader_charges": {"Al205": 2.6, "O76": -1.46, "O141": -1.46, "O143": -1.49, "O97": -1.43, "O89": -1.44, "O104": -1.39}, "their_changes_from_the_clean_stack": {"O76": -0.09, "O141": -0.1, "O143": -0.1, "O97": -0.07, "O89": -0.09, "O104": -0.05}, "spin_on_the_near_atoms_muB": 0.0, "shift_of_the_oxide's_bands_eV_by_distance_from_that_interface": {"4 Å": 0.2, "8 Å": 0.31, "11 Å": 0.31, "13 Å": 0.21, "15 Å": 0.13}}}, "run_times": ["search of the defect's forms with the learned potential PET-MAD (204 atoms): 152 s on 16 vCPUs (AMD EPYC).", "relaxation with r²SCAN, 9 runs (204 atoms): 102 to 2,202 s each on 16 vCPUs (AMD EPYC, AMD EPYC 9755, Intel Xeon, Intel Xeon 6975P-C).", "single point with r²SCAN, 5 runs (204 atoms): 483 to 1,532 s each on 16 vCPUs (AMD EPYC, Intel Xeon).", "relaxations with a learned potential, and not DFT (204 atoms): 12 s on one shared H100.", "single point with HSE06, 3 runs (204 atoms): 61 to 1,235 s each on one H200.", "relaxation with HSE06 (204 atoms): 37 s on one H100.", "relaxation with HSE06, 3 runs (204 atoms): 529 to 1,331 s each on 32 vCPUs (AMD EPYC, Intel Xeon).", "single point with HSE06 (204 atoms): 2,602 s on 32 vCPUs (AMD EPYC).", "single point with LAK, 3 runs (204 atoms): 5,242 to 7,040 s each on 16 vCPUs (AMD EPYC, Intel Xeon)."]}